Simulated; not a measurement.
{"formula": "GaAl2N3", "space_group": "Cm", "property": "point defect", "of": {"defect": "N vacancy", "site": ["N", "2a", 0.8451, 0, 0.8202]}, "method": {"name": "r²SCAN supercell at one k-point, searched from several starting structures in PBEsol, corrected for its size, and set against HSE06's band edges", "program": "VASP 6.6.1, with our DFT code for the band edges and the permittivity, and pydefect 0.10.1 for the correction", "known_error": "Seven anion vacancies' levels were 0.6 eV from measured ones on average; formation energies were 0.5 eV off for Schottky and Frenkel pairs, nearly all in halides, and a like calculation of neutral oxygen vacancies was 0.8 eV off."}, "notes": ["The remaining notes are on the crystal's structure and ground state.", "The gap in r²SCAN is typically 20 to 30% too narrow, by our tests."], "caution": "Some of these results are doubtful; see the notes after them.", "values": {"host_band_gap_eV": 4.68, "stable_charges": [3, 1, 0, -1], "further_charges_may_be_stable": true, "transition_levels": [{"charges": "+3/+1", "above_valence_band_eV": 0.63, "below_conduction_band_eV": 4.06}, {"charges": "+1/0", "above_valence_band_eV": 3.56, "below_conduction_band_eV": 1.12}, {"charges": "0/-1", "above_valence_band_eV": 3.93, "below_conduction_band_eV": 0.76}], "formation_energy_with_fermi_level_at_valence_band_top_eV": {"+3": -1.64, "+2": -1.01, "+1": -0.38, "0": 3.18, "-1": 7.11, "-2": 12.16}, "formation_energy_with_fermi_level_in_mid_gap_eV": 1.96, "growth_for_these_energies": {"favours_the_defect": "most", "chemical_potentials_from_elements_at_0_K_eV": {"N": -1.31}, "in_equilibrium_with": ["the phases into which the crystal would decompose, in its place", "elemental Ga", "solid AlN from the Materials Project"]}, "opposite_growth": {"chemical_potentials_from_elements_at_0_K_eV": {"N": -1.03}, "in_equilibrium_with": ["the phases into which the crystal would decompose, in its place", "N₂ gas at 1000 K and 1 bar"], "adds_to_formation_energy_eV": 0.28}, "unpaired_electrons": {"+3": 0, "+1": 0, "0": 1, "-1": 0}, "capture_of_a_carrier": {"charge_before": 0, "captures": "hole", "zero_phonon_line_eV": 3.56, "relaxation_energy_eV": 0.8, "mean_phonon_energy_meV": 58, "huang_rhys_factor": 13.7, "classical_barrier_to_nonradiative_capture_eV": 2.39, "emission_peak_if_radiative_eV": 2.76, "emission_width_at_300_K_eV": 0.56}}, "structure": {"cell": {"a": 11.475, "b": 3.131, "c": 7.414, "beta": 104.81}, "sites": [["Ga", "2a", 0, 0, 0], ["Ga", "2a", 0.3325, 0, 0.6641], ["Al", "2a", 0.0556, 0, 0.6086], ["Al", "2a", 0.3866, 0, 0.2773], ["Al", "2a", 0.6655, 0, 0.3325], ["Al", "2a", 0.7208, 0, 0.945], ["N", "2a", 0.1281, 0, 0.8691], ["N", "2a", 0.1785, 0, 0.4785], ["N", "2a", 0.4621, 0, 0.5367], ["N", "2a", 0.5144, 0, 0.1574], ["N", "2a", 0.7913, 0, 0.2067], ["N", "2a", 0.8451, 0, 0.8202]], "relaxed_in": "r²SCAN", "starting_structure": "a calculated one from the Materials Project"}, "ground_state": {"method": "r²SCAN", "program": "our DFT code", "energy_above_hull_meV_per_atom": 6, "magnetic_order": "none"}, "notes_on_the_results": {"notes": ["Charges from +3 to −3 were calculated, in a supercell of 96 atoms whose images lie 9.7 Å apart. There, at one mean-value k-point, away from Γ, VASP relaxed 21 defect structures with PBEsol, and then, with r²SCAN, the best at each charge that the defect held. A relaxation stops, often at its first step in the second functional, once it is predicted to gain under 4 meV more in the first or 8 meV in the second, and that gain is counted. One that runs out of steps may have up to 50 meV left. The size correction (after Kumagai and Oba) uses a static permittivity of 8.3 to 9.5 by axis. Of three sites it is on the one that is lowest at a charge of +3, by 0.65 and 0.78 eV in PBEsol. Its other charges were started only there, and on another site its levels may differ. Of the six sites that N has, only three were calculated.", "Aligned by the mean electrostatic potential, HSE06's valence-band top lies 0.63 eV below r²SCAN's, and its conduction-band bottom 0.16 eV above r²SCAN's, whose gap is 3.89 eV with the supercell's settings. Unless it is said below, a deep level stays put while those edges move, so its depth changes by that edge's shift.", "The level (+3/+1) takes more than one electron at once, but there the charge +2 lies 0.00 eV higher, so near that a negative U isn't shown.", "At a charge of +3, its nearest Al (at first 1.89 Å away) moves about 0.65 Å outwards, and its 3 nearest Ga (at first 1.93 Å away) move about 0.35 Å outwards. At a charge of +1, its nearest Al (at first 1.89 Å away) moves about 0.2 Å outwards, and its 3 nearest Ga (at first 1.93 Å away) move about 0.05 Å inwards. At a charge of 0, with one unpaired electron and 50% of the atoms' spin on three Ga, its nearest Al (at first 1.89 Å away) moves about 0.05 Å outwards, and its 3 nearest Ga (at first 1.93 Å away) move about 0.1 Å inwards. At a charge of −1, its nearest Al (at first 1.89 Å away) moves about 0.05 Å inwards, and its 3 nearest Ga (at first 1.93 Å away) move about 0.15 Å inwards.", "These energies put the crystal 6 meV per atom above its competing phases of other formulas, which is within the functional's error, so it is taken as level with them, which narrows the chemical potentials' range or fixes them.", "At a charge of 0 the defect can capture a hole from the valence-band top, which frees 3.56 eV. The atoms then move, by 2.5 amu^½ Å in mass-weighted distance, and give 0.80 eV to phonons, so the emission peaks at 2.76 eV. Of that relaxation, 0.20 eV is the correction for the cell's size, mostly for the ions' polarisation beyond it. The motion and its forces are only those within the cell. By the forces that set off that motion, the phonons' mean energy is 58 meV, and so the Huang–Rhys factor is 14. That makes the band 0.51 eV wide at half its height in the cold, and 0.56 eV at 300 K. The two states' parabolas cross 2.4 eV up, which is the classical barrier to capture without light. Any error in HSE06's gap passes into these energies. Stiff modes rule the phonons' mean energy, so the Huang–Rhys factor is a lower bound. In our tests in GaN, this method's emission peaks were 0.15 to 0.9 eV too low.", "With the Fermi level at the valence-band top, the formation energy is 17.57 eV at a charge of −3. By these runs that charge is never stable, and in a larger cell the defect may not keep it.", "N₂ is taken as no richer than at 1000 K and 1 bar, and all else is at 0 K. With the Fermi level less than 0.55 eV above the valence-band top its energy is below zero, so it would form until it had pushed the Fermi level back.", "The size correction reaches 1.6 eV, so the energy at a charge of +3 is less sure. The level (+3/+1) lies inside r²SCAN's own valence band, and would leave the gap if it moved with that edge to HSE06's. HSE06 often makes so wide a gap too narrow, by a few tenths of an eV or, in the widest, by over 2 eV, so levels may lie further from one edge or both than is given, and one just inside the true gap may be missed. The edges' error also passes into the formation energies of charged states, and of those with a shallow or localised carrier."]}, "run_times": {"this_property": ["Our DFT code, r²SCAN single point (12 atoms, 81 k-points): 15 s on 4 vCPUs (AMD EPYC 7R13).", "Our DFT code, HSE06 single point (12 atoms, 48 k-points): 28 s on 16 vCPUs (AMD EPYC).", "Our DFT code, r²SCAN single point with band energies (12 atoms, 162 k-points, bands at 4 k-points): 13 s on 4 vCPUs (AMD EPYC).", "Our DFT code, r²SCAN DFPT Γ-point phonons, permittivity and Born charges with their ground state (12 atoms, 81 k-points, further k-points of its own for the field's response): 54 s on 4 vCPUs (Intel Xeon 6975P-C).", "pydefect, finite-size charge corrections, 26 runs: 2 to 4 s each on 4 vCPUs (AMD EPYC), summing to 82 s.", "Its runs, timed or not, include those on the perfect crystal, and any on an element, but not those behind its hull of competing phases."]}}